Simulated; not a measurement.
{"formula": "NiCu3", "space_group": "C2/m", "property": "relaxed structure and formation energy", "method": {"name": "r²SCAN", "program": "dft", "known_error": "On alloys and other crystals with few anions or none in our tests, it missed measured formation enthalpies by 0.05 eV per atom and volumes by 1.5% on average. Its competing phases and elements may have used one too. Put on one zero, their energies agreed within 0.13 meV per atom in nine of ten, but about one magnetic run in fifty ended in another state."}, "notes": ["A learned potential took the relaxation's first steps, and DFT finished it. No distortion of lower symmetry was looked for, except any that an order of spins or orbitals brings, so the crystal may be unstable against one.", "The hull is built from a list of measured and predicted phases of these elements, in the same method. Most of those were relaxed by a learned potential and then loosely by DFT, which in a few left the potential's cell as it was.", "In our tests the cohesive energies of 22 transition metals missed by 0.4 eV per atom on average, and a compound carries its elements' errors in proportion.", "The states at the Fermi level are averaged over about 0.1 eV.", "A label such as Cu1 counts that element's sites, in the structure's order.", "The formation energy is relative to ferromagnetic fcc Ni and fcc Cu."], "structure": {"cell": {"a": 8.308, "b": 2.51, "c": 4.335, "beta": 100.17}, "sites": [["Ni", "2a", 0, 0, 0], ["Cu", "2d", 0, 0.5, 0.5], ["Cu", "4i", 0.2516, 0, 0.7526]], "relaxed_in": "r²SCAN", "before_relaxation": {"source": "a calculated one from the Alexandria database", "space_group": "C2/m", "cell": {"a": 8.41, "b": 2.536, "c": 4.412, "beta": 99.69}, "sites": [["Ni", "2a", 0, 0, 0], ["Cu", "2d", 0, 0.5, 0.5], ["Cu", "4i", 0.2518, 0, 0.7527]]}}, "values": {"formation_energy_eV_per_atom": 0.026, "energy_above_hull_meV_per_atom": 26, "cohesive_energy_eV_per_atom": 4.06, "band_gap_eV": 0.0, "states_at_fermi_level_per_eV_per_atom": 0.49, "unenhanced_sommerfeld_coefficient_mJ_per_K2_per_mol_of_atoms": 1.16, "density_g_per_cm3": 9.31, "volume_Å3_per_atom": 11.12, "magnetic_order": "none", "dimensions_of_bonding": 3, "is_polar": false, "nearest_neighbours_Å": {"Cu–Cu": 2.49, "Ni–Cu": 2.49}, "neighbours": {"Ni": "10 Cu (4 at 2.49, 4 at 2.50 and 2 at 2.51 Å) and 2 Ni at 2.51 Å [cuboctahedron]", "Cu1": "8 Cu (2 at 2.50, 2 at 2.51 and 4 at 2.52 Å) and 4 Ni at 2.50 Å [cuboctahedron]", "Cu2": "9 Cu at 2.49 to 2.52 Å and 3 Ni (2 at 2.49 and 1 at 2.51 Å) [cuboctahedron]"}, "lowest_mixture_of_other_formulas": [{"formula": "Cu", "share_of_atoms": 0.75}, {"formula": "Ni", "share_of_atoms": 0.25}], "energy_above_that_mixture_meV_per_atom": 26}, "measured": ["Measured on Cu0.75Ni0.25 (alloy, Fm-3m): band gap 0 eV (metallic, no gap)."], "notes_on_the_results": {"notes": ["Another structure of this formula, one built by analogy with a form of PdCu₃, in space group P4/mmm, lies 1 meV per atom below the crystal, which counts as a tie, and has nearly the same volume.", "No lower state came from starting with parallel or opposed spins. The first, coarse run had moments, which died in the relaxation."]}, "run_times": {"relaxation_and_ground_state": ["The learned potential PET-OMat, first guess at the structure, which DFT may not use (4 atoms): 11 s on 4 vCPUs (AMD EPYC).", "r²SCAN single point, 7 runs: from 9 s (4 atoms, 768 k-points, light settings) to 23 s (8 atoms, 384 k-points, spin-polarised, light settings) on 4 vCPUs (AMD EPYC), summing to 1.9 min.", "r²SCAN single point, 2 runs (8 atoms, 384 k-points, spin-polarised, light settings): 13 to 14 s each on 16 vCPUs (AMD EPYC).", "r²SCAN relaxation, 3 runs (4 atoms): from 13 s (960 k-points, spin-polarised, 5 steps) to 34 s (5,184 k-points, 6 steps) on 16 vCPUs (AMD EPYC), summing to 63 s.", "r²SCAN single point with band energies (4 atoms, 1,024 k-points, bands at 1,352 k-points): 11 s on 16 vCPUs (AMD EPYC).", "Together these used 35 vCPU-minutes."]}}